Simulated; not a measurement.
{"formula": "Hf2Zr3N4", "space_group": "P-3m1", "property": "electric field gradients and quadrupole couplings", "method": {"name": "r²SCAN", "program": "dft", "known_error": "In our tests on 74 crystals, 83 quadrupole couplings of various elements lay typically 10% from the measured ones, and within 25% four times in five, though small ones can be far off."}, "notes": ["The gradients are for atoms at rest. Vzz is the tensor's principal value of largest size. A coupling is the size of eQVzz/h, for the isotope's tabulated quadrupole moment Q (Stone, IAEA, INDC(NDS)-0833, 2021). A site's number counts its element's sites in the structure's order.", "Spin–orbit coupling is left out, which can move the gradients at and beside Hf. In our tests it moved some heavy elements' by next to nothing, and Bi's in Bi₂Se₃ by over half."], "caution": "Some of these results are doubtful; see the notes after them.", "structure": {"cell": {"a": 3.23, "c": 13.188}, "sites": [["Hf", "2d", "1/3", "2/3", 0.2012], ["Zr", "1a", 0, 0, 0], ["Zr", "2d", "1/3", "2/3", 0.5996], ["N", "2c", 0, 0, 0.2951], ["N", "2d", "1/3", "2/3", 0.8956]], "relaxed_in": "r²SCAN", "starting_structure": "a calculated one from the Alexandria database"}, "values": {"sites": {"Hf": {"Vzz_1e21_V_per_m2": 1.42, "asymmetry": 0.0, "isotope": "177Hf", "quadrupole_coupling_size_MHz": 116, "highest_NQR_line_MHz": 24.8}, "Zr1": {"Vzz_1e21_V_per_m2": -0.95, "asymmetry": 0.0, "isotope": "91Zr", "quadrupole_coupling_size_MHz": 4.04, "highest_NQR_line_MHz": 1.21}, "Zr2": {"Vzz_1e21_V_per_m2": -0.19, "asymmetry": 0.0, "isotope": "91Zr", "quadrupole_coupling_size_MHz": 0.817, "highest_NQR_line_MHz": 0.245}, "N1": {"Vzz_1e21_V_per_m2": -0.49, "asymmetry": 0.0, "Vzz_axis": "along c", "isotope": "14N", "quadrupole_coupling_size_MHz": 0.243, "highest_NQR_line_MHz": 0.182}, "N2": {"Vzz_1e21_V_per_m2": -0.14, "asymmetry": 0.0, "Vzz_axis": "along c", "isotope": "14N", "quadrupole_coupling_size_MHz": 0.071, "highest_NQR_line_MHz": 0.053}}}, "ground_state": {"method": "r²SCAN", "program": "dft", "energy_above_hull_meV_per_atom": 39, "magnetic_order": "none"}, "notes_on_the_results": {"notes": ["At N2, a coarser mesh of k-points changes the gradient by 9%.", "By Löwdin's projections, N1's p orbital along the axis of Vzz holds 1.43 electrons, and the two across it 1.41 each on average; N2's p orbital along the axis of Vzz holds 1.43 electrons, and the two across it 1.42 each on average. These counts move charge from anions to cations, so they compare only between sites with like neighbours, and to about 0.03 electron. In our tests an imbalance of under 0.2 electron followed the gradient poorly.", "At Hf, Zr1 and Zr2, a coarser mesh of k-points may change the gradient by up to a quarter, or by 0.04 × 10²¹ V/m² where it is small."]}, "run_times": {"this_property": ["r²SCAN single point with electric field gradients, 2 runs (9 atoms): 9 s (2,000 k-points) and 16 s (4,375 k-points) on 16 vCPUs (AMD EPYC).", "r²SCAN single point (9 atoms, 900 k-points): 19 s on 4 vCPUs (AMD EPYC).", "Together these used 7.9 vCPU-minutes."]}}